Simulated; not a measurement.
{"property": "core-level binding energies and their shifts (XPS)", "surface": "Ir(111), with a quarter layer of O in fcc hollows (2×2)", "species": "HI (hydrogen iodide), adsorbed whole. Its I is bonded to 1 Ir of the surface. It donates 1 hydrogen bond.", "structure_from": "r²SCAN+rVV10 in our DFT code relaxed it, after a search with a learned potential. It's the lowest structure found in which the adsorbate stays whole, but the search also met a lower product of a reaction. In that functional it lies at -1.02 eV from the clean slab and the free adsorbate.", "series": ["Core levels after adsorption of the hydrogen halides on Ir(111), with a quarter layer of O in fcc hollows (2×2), changing the halogen"], "slab": "The slab was cut from the bulk crystal, with 4 atomic layers. The lowest 2 are held at the bulk's places. Here its cell has 64 Ir, 4 O, I and H in all, on 1.02 nm², which makes 0.98 of the added species per nm².", "definition": "A binding energy is the energy that takes one electron out of that atom's core shell, with the other electrons relaxed and the nuclei held, as in the main line of an X-ray photoelectron spectrum (XPS). It counts from the Fermi level. For a shift from a gas, the clean face's work function is added. A shift is this line less the other, so that a positive one is a higher binding energy. Its initial-state part is the change in the depth of the shell's Kohn–Sham level without a hole, and its final-state part is the rest, which is negative where the hole is better screened. Satellites, multiplets and vibrations are left out.", "method": "Plane-wave PAW DFT in VASP 6.6.1, in r²SCAN, RPBE and PBEsol, all on that one structure, with a cutoff of 450 eV, real-space projectors, Gaussian smearing of 0.15 eV, a shifted 3×3 mesh, and the Coulomb kernel cut off across the vacuum. The PAW files are Ir, O, I and H. Each energy is the difference of two self-consistent total energies, with and without the hole (ΔSCF). The hole is spherical and has no spin, and the rest of the core is frozen. The runs have no spin. The electron goes to the Fermi level. Our own classical correction, for a charge and its mirror image with the calculated dipole, takes out the repulsion of the hole's periodic images. Charges are Bader's, from critic2, and count the hole's own. They're only a rough guide to a shift, since a hole makes its atom's basin swell, and the border between two atoms of one element moves easily. So a species' gain of Bader electrons overstates what the hole draws from the slab, most of all where its atom is bonded to the surface. A bond here is a distance within about 0.4 Å of the sum of two covalent radii.", "scale": "The calculation gives only differences, so each functional is made to match one measured line of each element, which no shift depends on: I 3d5/2 at 627.56 eV in HI gas (as given by Beach, 1985); Ir 4f7/2 at 60.8 eV from the Fermi level in iridium (as given by the X-Ray Data Booklet).", "known_errors": "Our lab check was on faces of metals, clean and with atoms or small molecules. r²SCAN missed 19 measured shifts of the substrate's own top atoms by 0.07 eV on average, or 20% of their mean size (RPBE by 0.06 eV and PBEsol by 0.06 eV), and by 0.1 at most, and had the right sign in 15 of the 15 of 0.2 eV or more. It missed 34 binding energies by 0.20 eV on average, or 0.05% (RPBE by 0.26 eV and PBEsol by 0.27 eV), and by 0.7 at most. In a change of those from one species or surface to another it missed by 0.29 eV, or 23% of the changes' mean size. That met our own marks. It had no case like this one, with such a species on this sort of substrate, so these values' errors may be larger. On the molecules by which we chose the PAW files, r²SCAN's shifts differed on average from those of all-electron PySCF, whose whole core relaxes, by 0.05 eV for I (1%; 3 molecules; 0.32 eV in the final-state part alone). No all-electron calculation has tested the frozen core of Ir. In tests on Al, Cu or Ru, a line moved by 0.02 eV on average and 0.07 at most with the holes twice as far apart, at the same coverage (6 holes, in PBEsol); by 0.01 eV on average and 0.02 at most with a finer k-mesh (6 holes, in PBEsol); by 0.04 eV on average and 0.14 at most with a cutoff of 600 eV and exact projectors (6 holes, in r²SCAN). At the top of a tall species the holes' distance moved one by 0.11 eV. No thicker slab of a metal was tested. No shift of a surface species from a free molecule was checked against measurements, and such a one also has the error of the face's vacuum level. The lines are for this coverage, and include the field of the species in the other cells. In three PBEsol tests outside metals, a quarter of the coverage moved a line by 0.14 to 0.37 eV, or 14 to 27% of the species' change to the vacuum level. A line also depends on its structure: bonds 0.02 Å shorter moved one molecule's Hf 4f by 0.22 eV.", "substrate": {"about": "Its own lines are of a hole in a supercell of 64 atoms of the bulk crystal, at the slab's calculated lattice. The scales' crystals have lattices of their own, so even a pure metal's line can differ a little from the one that sets its scale.", "binding_energy_eV": {"Ir 4f7/2": {"r²SCAN": 60.81, "RPBE": 60.81, "PBEsol": 60.81}}, "clean_face's_work_function_eV": {"r²SCAN": 5.71, "RPBE": 5.47, "PBEsol": 5.73}, "work_function_with_the_species_in_r²SCAN_eV": 4.98}, "lines": [{"line": "I 3d5/2", "atom": "I1", "which_is": "I in HI, bonded to H, and to Ir of the surface", "atoms_like_it_with_itself": 1, "bond_lengths_ang": {"H": [1.64], "surface Ir": [2.68]}, "hydrogen_bonds": ["donated to O, 2.25 Å from the H"], "height_over_the_clean_face's_outermost_heavy_atom_ang": 1.5, "binding_energy_eV": {"r²SCAN": 620.65, "RPBE": 620.65, "PBEsol": 620.59}, "shifts": [{"from": "free HI's I bonded to H", "eV": {"r²SCAN": -1.2, "RPBE": -1.44, "PBEsol": -1.23}, "initial-state_part_in_r²SCAN_eV": 2.08, "final-state_part_in_r²SCAN_eV": -3.28}], "in_r²SCAN": {"bader_charge_without_and_with_the_hole_e": [0.29, 0.43], "species'_gain_of_bader_electrons_with_the_hole": 0.69, "correction_for_the_hole's_images_already_included_eV": -0.02}}, {"line": "Ir 4f7/2", "atom": "Ir2", "which_is": "surface Ir bonded to 9 Ir, and to I of the species", "atoms_like_it_with_itself": 1, "bond_lengths_ang": {"Ir": "2.73 to 2.74", "species I": [2.68]}, "height_over_the_clean_face's_outermost_heavy_atom_ang": -1.2, "binding_energy_eV": {"r²SCAN": 60.38, "RPBE": 60.39, "PBEsol": 60.4}, "shifts": [{"from": "the substrate's own line", "eV": {"r²SCAN": -0.42, "RPBE": -0.42, "PBEsol": -0.41}, "initial-state_part_in_r²SCAN_eV": -0.51, "final-state_part_in_r²SCAN_eV": 0.09}], "in_r²SCAN": {"bader_charge_without_and_with_the_hole_e": [-0.08, -0.23], "correction_for_the_hole's_images_already_included_eV": 0.0}}], "agreement_of_the_functionals": {"shifts_whose_sign_they_agree_on": 2, "shifts_whose_sign_they_disagree_on": 0, "their_mean_span": "0.13 eV, or 16% of the shifts' mean size"}, "clean_face's_top_atoms'_binding_energies_in_r²SCAN_eV": ["Ir bonded to O and 9 Ir, 1.2 Å deep: 60.71", "Ir bonded to 9 Ir, 1.3 Å deep: 60.08", "Ir bonded to 12 Ir, 3.4 Å deep: 60.88"], "structure": {"about": "In Å, with z along the outward normal. The atoms with lines are numbered, and the rest of the species and the slab's nearest atoms follow.", "cell_ang": [[10.844, 0.0, 0.0], [-5.422, 9.391, 0.0], [0.0, 0.0, 20.0]], "atoms": ["I1 0.00 0.00 0.00", "Ir2 0.00 0.00 -2.68", "H -1.41 0.81 0.20", "O -2.71 1.56 -1.47", "Ir 1.35 0.78 -4.92", "Ir 0.00 -1.56 -4.92", "Ir 1.30 2.40 -2.70", "Ir 2.73 -0.06 -2.70", "Ir -1.43 -2.33 -2.70", "Ir -2.73 -0.06 -2.70", "Ir -1.31 2.40 -2.70", "Ir 1.42 -2.33 -2.70", "Ir -1.35 0.78 -4.93", "O 2.71 1.57 -1.49", "O -0.01 -3.13 -1.49"]}, "run_times": ["the ground state of a slab in VASP, in PBEsol and then RPBE and then r²SCAN (70 atoms): 1,980 s on 16 vCPUs (AMD EPYC).", "a core hole of a slab in VASP, in PBEsol and then RPBE and then r²SCAN, 2 runs (70 atoms): 1,851 to 2,398 s each on 16 vCPUs (AMD EPYC, Intel Xeon)."]}